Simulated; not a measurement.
{"formula": "Ta3Co5B2", "space_group": "P4/mbm", "property": "shifts of the vibrations at Γ with pressure", "method": {"name": "harmonic modes at Γ, from force constants by displacements in r²SCAN, in cells with 2% less and more volume, with the shape and atoms relaxed, in the same magnetic order", "program": "The DFT code, with our own scripts for the modes and their slopes", "known_error": "In our only test on a metal, Sb, the slope was nearly twice the measured one, while in 14 insulators without moments, half of 62 measured slopes, all under 10 cm⁻¹ per GPa, were met within 0.4."}, "notes": ["A Grüneisen parameter is −d ln ν/d ln V, and a slope is that times the frequency over the bulk modulus, both at zero pressure and 0 K.", "In our tests, two codes' Grüneisen parameters differed by up to 0.15 for lines above 170 cm⁻¹, and mostly by up to 0.4 for those from 90 to 150, and none under 90 was compared. For a line near 90 cm⁻¹ that pressure softens fast, they were −5.9 and −4.4.", "In our tests on 20 non-magnetic metals in r²SCAN, 1.5 times the k-points along each axis changed the highest line's Grüneisen parameter by 3% or less in 18, and by 10 and 14% in the other two.", "The k-points can move a metal's low modes far: in our tests a denser mesh raised one by half in one metal, and made a large imaginary one real in another.", "The values leave out spin–orbit coupling.", "The remaining notes are on the crystal's structure and ground state.", "r²SCAN puts the magnetic metals Cr, Fe and Co too low in energy beside many of their compounds, so one that has been made can seem unstable, most of all where that element is among its competing phases.", "r²SCAN can give a metal moments that are too large, or that the real one lacks, and can choose the wrong order."], "caution": "Some of these results are doubtful; see the notes after them.", "structure": {"cell": {"a": 8.777, "c": 2.987}, "sites": [["Ta", "2a", 0, 0, 0], ["Ta", "4g", 0.1758, 0.6758, 0], ["Co", "2c", 0, 0.5, 0.5], ["Co", "8j", 0.0682, 0.2226, 0.5], ["B", "4g", 0.3819, 0.8819, 0]], "relaxed_in": "r²SCAN", "starting_structure": "a calculated one from the Materials Project"}, "values": {"highest_mode_slope_cm-1_per_GPa": 4.1, "highest_mode_gruneisen_parameter": 1.86, "least_gruneisen_parameter_of_modes_from_50_cm-1": 0.8, "modes": [{"frequency_cm-1": 95, "symmetry": "B1g", "allowed_in": "Raman", "gruneisen_parameter": 0.8, "slope_cm-1_per_GPa": 0.3, "kinetic_energy_and_motion": "Ta 73%, Co 26%"}, {"frequency_cm-1": 109, "symmetry": "Eg", "allowed_in": "Raman", "gruneisen_parameter": 1.2, "slope_cm-1_per_GPa": 0.5, "kinetic_energy_and_motion": "Ta 93%"}, {"frequency_cm-1": 109, "symmetry": "Eu", "allowed_in": "infrared", "gruneisen_parameter": 1.1, "slope_cm-1_per_GPa": 0.5, "kinetic_energy_and_motion": "Ta 76%, Co 22%"}, {"frequency_cm-1": 110, "symmetry": "B1u", "allowed_in": "neither Raman nor infrared", "gruneisen_parameter": 1.3, "slope_cm-1_per_GPa": 0.5, "kinetic_energy_and_motion": "Ta 94%"}, {"frequency_cm-1": 116, "symmetry": "A1u", "allowed_in": "neither Raman nor infrared", "gruneisen_parameter": 1.4, "slope_cm-1_per_GPa": 0.6, "kinetic_energy_and_motion": "Ta 87%"}, {"frequency_cm-1": 120, "symmetry": "A2u", "allowed_in": "infrared", "gruneisen_parameter": 1.5, "slope_cm-1_per_GPa": 0.7, "kinetic_energy_and_motion": "Ta 95%"}, {"frequency_cm-1": 127, "symmetry": "A1g", "allowed_in": "Raman", "gruneisen_parameter": 1.3, "slope_cm-1_per_GPa": 0.7, "kinetic_energy_and_motion": "Ta 85%"}, {"frequency_cm-1": 128, "symmetry": "Eu", "allowed_in": "infrared", "gruneisen_parameter": 1.3, "slope_cm-1_per_GPa": 0.7, "kinetic_energy_and_motion": "Ta 87%"}, {"frequency_cm-1": 146, "symmetry": "A2g", "allowed_in": "neither Raman nor infrared", "gruneisen_parameter": 1.6, "slope_cm-1_per_GPa": 0.9, "kinetic_energy_and_motion": "Ta 98%"}, {"frequency_cm-1": 159, "symmetry": "B2g", "allowed_in": "Raman", "gruneisen_parameter": 1.8, "slope_cm-1_per_GPa": 1.1, "kinetic_energy_and_motion": "Ta 94%"}, {"frequency_cm-1": 160, "symmetry": "Eu", "allowed_in": "infrared", "gruneisen_parameter": 1.4, "slope_cm-1_per_GPa": 0.9, "kinetic_energy_and_motion": "Ta 85%"}, {"frequency_cm-1": 167, "symmetry": "B1u", "allowed_in": "neither Raman nor infrared", "gruneisen_parameter": 1.4, "slope_cm-1_per_GPa": 0.9, "kinetic_energy_and_motion": "Co 92%"}, {"frequency_cm-1": 184, "symmetry": "A2g", "allowed_in": "neither Raman nor infrared", "gruneisen_parameter": 1.68, "slope_cm-1_per_GPa": 1.2, "kinetic_energy_and_motion": "Co 98%"}, {"frequency_cm-1": 186, "symmetry": "A2u", "allowed_in": "infrared", "gruneisen_parameter": 1.74, "slope_cm-1_per_GPa": 1.2, "kinetic_energy_and_motion": "Co 57%, Ta 39%"}, {"frequency_cm-1": 186, "symmetry": "Eg", "allowed_in": "Raman", "gruneisen_parameter": 1.56, "slope_cm-1_per_GPa": 1.1, "kinetic_energy_and_motion": "Co 92%"}, {"frequency_cm-1": 191, "symmetry": "Eu", "allowed_in": "infrared", "gruneisen_parameter": 1.87, "slope_cm-1_per_GPa": 1.4, "kinetic_energy_and_motion": "Co 72%, Ta 27%"}, {"frequency_cm-1": 193, "symmetry": "B2u", "allowed_in": "neither Raman nor infrared", "gruneisen_parameter": 1.87, "slope_cm-1_per_GPa": 1.4, "kinetic_energy_and_motion": "Co 100%"}, {"frequency_cm-1": 198, "symmetry": "Eu", "allowed_in": "infrared", "gruneisen_parameter": 1.72, "slope_cm-1_per_GPa": 1.3, "kinetic_energy_and_motion": "Co 90%"}, {"frequency_cm-1": 198, "symmetry": "B1g", "allowed_in": "Raman", "gruneisen_parameter": 2.09, "slope_cm-1_per_GPa": 1.6, "kinetic_energy_and_motion": "Co 73%, Ta 26%"}, {"frequency_cm-1": 203, "symmetry": "B1u", "allowed_in": "neither Raman nor infrared", "gruneisen_parameter": 2.08, "slope_cm-1_per_GPa": 1.6, "kinetic_energy_and_motion": "Co 96%"}, {"frequency_cm-1": 204, "symmetry": "Eg", "allowed_in": "Raman", "gruneisen_parameter": 1.8, "slope_cm-1_per_GPa": 1.4, "kinetic_energy_and_motion": "Co 98%"}, {"frequency_cm-1": 208, "symmetry": "A1u", "allowed_in": "neither Raman nor infrared", "gruneisen_parameter": 2.0, "slope_cm-1_per_GPa": 1.6, "kinetic_energy_and_motion": "Co 87%"}, {"frequency_cm-1": 209, "symmetry": "A1g", "allowed_in": "Raman", "gruneisen_parameter": 1.93, "slope_cm-1_per_GPa": 1.6, "kinetic_energy_and_motion": "Co 86%"}, {"frequency_cm-1": 210, "symmetry": "A2u", "allowed_in": "infrared", "gruneisen_parameter": 2.05, "slope_cm-1_per_GPa": 1.7, "kinetic_energy_and_motion": "Co 97%"}, {"frequency_cm-1": 221, "symmetry": "Eu", "allowed_in": "infrared", "gruneisen_parameter": 1.77, "slope_cm-1_per_GPa": 1.5, "kinetic_energy_and_motion": "Co 66%, Ta 33%"}, {"frequency_cm-1": 241, "symmetry": "B1g", "allowed_in": "Raman", "gruneisen_parameter": 1.41, "slope_cm-1_per_GPa": 1.3, "kinetic_energy_and_motion": "Co 95%"}, {"frequency_cm-1": 243, "symmetry": "B2g", "allowed_in": "Raman", "gruneisen_parameter": 1.61, "slope_cm-1_per_GPa": 1.5, "kinetic_energy_and_motion": "Co 94%"}, {"frequency_cm-1": 252, "symmetry": "A2g", "allowed_in": "neither Raman nor infrared", "gruneisen_parameter": 1.38, "slope_cm-1_per_GPa": 1.3, "kinetic_energy_and_motion": "Co 94%"}, {"frequency_cm-1": 261, "symmetry": "Eu", "allowed_in": "infrared", "gruneisen_parameter": 1.43, "slope_cm-1_per_GPa": 1.4, "kinetic_energy_and_motion": "Co 87%"}, {"frequency_cm-1": 292, "symmetry": "B2g", "allowed_in": "Raman", "gruneisen_parameter": 1.32, "slope_cm-1_per_GPa": 1.5, "kinetic_energy_and_motion": "Co 98%"}, {"frequency_cm-1": 303, "symmetry": "Eu", "allowed_in": "infrared", "gruneisen_parameter": 1.45, "slope_cm-1_per_GPa": 1.7, "kinetic_energy_and_motion": "Co 93%"}, {"frequency_cm-1": 305, "symmetry": "A1g", "allowed_in": "Raman", "gruneisen_parameter": 1.32, "slope_cm-1_per_GPa": 1.6, "kinetic_energy_and_motion": "Co 98%"}, {"frequency_cm-1": 348, "symmetry": "Eu", "allowed_in": "infrared", "gruneisen_parameter": 1.43, "slope_cm-1_per_GPa": 1.9, "kinetic_energy_and_motion": "Co 92%"}, {"frequency_cm-1": 489, "symmetry": "Eu", "allowed_in": "infrared", "gruneisen_parameter": 1.72, "slope_cm-1_per_GPa": 3.3, "kinetic_energy_and_motion": "B 86%; stretches Co–B"}, {"frequency_cm-1": 493, "symmetry": "B1g", "allowed_in": "Raman", "gruneisen_parameter": 1.51, "slope_cm-1_per_GPa": 2.9, "kinetic_energy_and_motion": "B 94%; stretches Co–B"}, {"frequency_cm-1": 494, "symmetry": "A2g", "allowed_in": "neither Raman nor infrared", "gruneisen_parameter": 1.52, "slope_cm-1_per_GPa": 2.9, "kinetic_energy_and_motion": "B 93%; stretches Co–B"}, {"frequency_cm-1": 498, "symmetry": "Eu", "allowed_in": "infrared", "gruneisen_parameter": 1.48, "slope_cm-1_per_GPa": 2.8, "kinetic_energy_and_motion": "B 94%; stretches Co–B"}, {"frequency_cm-1": 543, "symmetry": "A1g", "allowed_in": "Raman", "gruneisen_parameter": 1.31, "slope_cm-1_per_GPa": 2.8, "kinetic_energy_and_motion": "B 97%; stretches Co–B"}, {"frequency_cm-1": 549, "symmetry": "B2g", "allowed_in": "Raman", "gruneisen_parameter": 1.34, "slope_cm-1_per_GPa": 2.8, "kinetic_energy_and_motion": "B 98%; stretches Co–B"}, {"frequency_cm-1": 559, "symmetry": "B1u", "allowed_in": "neither Raman nor infrared", "gruneisen_parameter": 1.93, "slope_cm-1_per_GPa": 4.2, "kinetic_energy_and_motion": "B 94%; stretches Co–B"}, {"frequency_cm-1": 560, "symmetry": "A2u", "allowed_in": "infrared", "gruneisen_parameter": 1.93, "slope_cm-1_per_GPa": 4.2, "kinetic_energy_and_motion": "B 94%; stretches Co–B"}, {"frequency_cm-1": 571, "symmetry": "Eg", "allowed_in": "Raman", "gruneisen_parameter": 1.86, "slope_cm-1_per_GPa": 4.1, "kinetic_energy_and_motion": "B 97%; stretches Co–B"}], "bulk_modulus_GPa": 258, "percent_change_of_axes_for_1_percent_of_volume": {"a": 0.35, "c": 0.3}}, "ground_state": {"method": "r²SCAN", "program": "dft", "energy_above_hull_meV_per_atom": 39, "magnetic_order": "antiferromagnetic"}, "notes_on_the_results": {"notes": ["If it's really a metal, free electrons largely hide the infrared lines.", "A separate calculation of its harmonic spectrum, by frozen waves, found no imaginary mode at its own wavevectors.", "The remaining notes are on the crystal's structure and ground state.", "In its magnetic order, a distortion shifts atoms by up to 0.03 Å, which is averaged out in the structure that is given."]}, "run_times": {"this_property": ["r²SCAN relaxation in a fixed cell, 5 runs (80 atoms, 96 k-points, spin-polarised): from 6.1 min (4 steps) to 9.9 min (6 steps) on 16 vCPUs (AMD EPYC), summing to 39 min.", "r²SCAN finite-difference Γ-point phonons with their ground state, 3 runs (80 atoms, 96 k-points, spin-polarised): 12 to 16 h each on 32 vCPUs (Intel Xeon), summing to 42 h.", "Together these used 1342 vCPU-hours."]}}